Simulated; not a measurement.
{"formula": "Be2PN3", "space_group": "Cmc2_1", "property": "point defect", "of": {"defect": "Mg on Be's site"}, "method": {"name": "r²SCAN supercell at one k-point, searched from several starting structures in PBEsol, relaxed in VASP, given its energies by single points in our DFT code, corrected for its size, and set against HSE06's band edges", "program": "VASP 6.6.1 for the supercells' structures, with our DFT code for their energies, our DFT code for the band edges and the permittivity, and pydefect 0.10.1 for the correction", "known_error": "This sort of defect wasn't checked systematically, but donors' levels deeper than 0.1 eV were 0.4 eV from measured ones on average, and anion vacancies' 0.6 eV, and localised holes were up to 0.8 eV too deep; formation energies were 0.5 eV off for Schottky and Frenkel pairs, nearly all in halides, and a like calculation of neutral oxygen vacancies was 0.8 eV off. All those tests but the oxygen vacancies' had VASP's energies for the supercells, and not our DFT code's. The cells weren't relaxed again in our DFT code, which would usually change the energies only slightly. A capture's relaxation and emission peak are more sensitive to that."}, "notes": ["Charges from +2 to −2 were calculated, in a supercell of 96 atoms whose images lie 9.7 Å apart. There, at one mean-value k-point, away from Γ, VASP relaxed 14 defect structures with PBEsol, and then, with r²SCAN, the best at each charge that the defect held. A relaxation stops, often at its first step in the second functional, once it is predicted to gain under 4 meV more in the first or 8 meV in the second, and that gain is counted. One that runs out of steps may have up to 50 meV left. The size correction (after Kumagai and Oba) uses a static permittivity of 8.3 to 9.4 by axis.", "N₂ is taken as no richer than at 1000 K and 1 bar, and all else is at 0 K.", "An electron that might trap itself beside it wasn't sought. This Mg has its usual valence at a charge of 0, so at −2 the last electrons may be trapped on the host's atoms beside it. Only the nearest neighbours are listed, so longer bonds may be left out. HSE06 often makes so wide a gap too narrow, by a few tenths of an eV or, in the widest, by over 2 eV, so levels may lie further from one edge or both than is given, and one just inside the true gap may be missed. The edges' error also passes into the formation energies of charged states, and of those with a shallow or localised carrier.", "The remaining notes are on the crystal's structure and ground state.", "The gap in r²SCAN is typically 20 to 30% too narrow, by our tests."], "caution": "Some of these results are doubtful; see the notes after them.", "values": {"host_band_gap_eV": 6.33, "stable_charges": [1, 0], "further_charges_may_be_stable": true, "transition_levels": [{"charges": "+1/0", "above_valence_band_eV": 0.33, "below_conduction_band_eV": 6.0, "kind": "hole localised at the defect"}], "formation_energy_with_fermi_level_at_valence_band_top_eV": {"+1": 0.91, "0": 1.24}, "formation_energy_with_fermi_level_in_mid_gap_eV": 1.24, "growth_for_these_energies": {"favours_the_defect": "most", "chemical_potentials_from_elements_at_0_K_eV": {"Mg": -1.25, "Be": -1.38}, "in_equilibrium_with": ["solid Mg₂PN₃ from the Materials Project"]}, "unpaired_electrons": {"+1": 1, "0": 0}, "capture_of_a_carrier": {"charge_before": 1, "captures": "electron", "zero_phonon_line_eV": 6.0, "relaxation_energy_eV": 0.73, "mean_phonon_energy_meV": 103, "huang_rhys_factor": 7.1, "classical_barrier_to_nonradiative_capture_eV": 9.52, "emission_peak_if_radiative_eV": 5.27, "emission_width_at_300_K_eV": 0.66}}, "structure": {"cell": {"a": 8.428, "b": 4.873, "c": 4.564}, "sites": [["Be", "8b", 0.1714, 0.1613, 0], ["P", "4a", 0, 0.3236, 0.484], ["N", "4a", 0, 0.3509, 0.8554], ["N", "8b", 0.16, 0.1733, 0.3794]], "relaxed_in": "r²SCAN", "starting_structure": "a calculated one, made by putting other elements into a structure from the Materials Project or the Crystallography Open Database and relaxing it with the learned potential PET-OMat"}, "ground_state": {"method": "r²SCAN", "program": "our DFT code", "energy_above_hull_meV_per_atom": 0, "magnetic_order": "none"}, "notes_on_the_results": {"notes": ["Aligned by the mean electrostatic potential, HSE06's valence-band top lies 0.71 eV below r²SCAN's, and its conduction-band bottom 0.08 eV above r²SCAN's, whose gap is 5.53 eV with the supercell's settings. Unless it is said below, a deep level stays put while those edges move, so its depth changes by that edge's shift.", "The formation energies and levels are from single points in our DFT code with r²SCAN, at the same k-point, on the structures that VASP relaxed: the perfect cell's and the defect's at charges of 0, −1 and −2, and also as the trapped hole distorts it. The elements' energies are our DFT code's too, as the chemical potentials are. The structures, the spins, the orbitals that decide which states count and the relaxation that follows a capture are VASP's. So are r²SCAN's own gap and band edges above, and the energy by which the perfect crystal traps a carrier, which therefore compares only roughly with the energies here.", "At the level (+1/0) the hole is localised on a single N (one with 2 Be, 1 Mg and 1 P neighbours). Its energy is taken from the orbital that it empties, in the distorted cell with that orbital filled, since r²SCAN would spread it out, and moves with the valence-band top from r²SCAN to HSE06.", "At a charge of 0, it has 4 N at 1.91 to 1.97 Å, where Be had 4 N at 1.72 to 1.84 Å. At a charge of −2, it has 4 N at 1.92 to 1.98 Å, where Be had 4 N at 1.72 to 1.84 Å. At a charge of +1 the defect has the localised hole. 50% of its orbital is on one N, with 13% on another N nearby. The first N's bond to P, of 1.58 Å, lengthens by 0.06 Å, its 2 bonds to Be, of 1.69 Å, lengthen by 0.05 Å, and its bond to Mg, of 1.91 Å, lengthens by 0.08 Å.", "At a charge of +1 the defect can capture an electron from the conduction-band bottom, which frees 6.00 eV. The atoms then move, by 0.8 amu^½ Å in mass-weighted distance, and give 0.73 eV to phonons, so the emission peaks at 5.27 eV. Of that relaxation, 0.24 eV is the correction for the cell's size, mostly for the ions' polarisation beyond it. The motion and its forces are only those within the cell. By the forces that set off that motion, the phonons' mean energy is 103 meV, and so the Huang–Rhys factor is 7.1. That makes the band 0.64 eV wide at half its height in the cold, and 0.66 eV at 300 K. The two states' parabolas cross 9.5 eV up, which is the classical barrier to capture without light. Any error in HSE06's gap passes into these energies. Stiff modes rule the phonons' mean energy, so the Huang–Rhys factor is a lower bound. The electron is taken from its band's edge, though by this method it first traps itself in this crystal, by perhaps 0.21 eV, which would lower the zero-phonon line by as much. In our tests in GaN, this method's emission peaks were 0.15 to 0.9 eV too low.", "At a charge of −2, but for the move of the conduction-band bottom to HSE06's, electrons are bound hardly more deeply than in the perfect crystal, if at all, and may lie on the host. So that charge isn't counted. Whether a charge more negative than 0 is stable isn't known, since that turns on an energy that this method can't give.", "These numbers aren't settled, and are only for information. With the Fermi level at the valence-band top, the formation energy came out at 7.81 eV at a charge of −1 and 13.15 eV at −2. Counted from the valence-band top, the runs put the level (0/−2) at 5.96 eV."]}, "run_times": {"this_property": ["Our DFT code, r²SCAN single point (12 atoms, 90 k-points): 3 s on 4 vCPUs (AMD EPYC 9R45).", "Our DFT code, HSE06 single point with band energies (12 atoms, 64 k-points, bands at 4 k-points): 15 s on 16 vCPUs (AMD EPYC).", "Our DFT code, r²SCAN single point with band energies (12 atoms, 216 k-points, bands at 4 k-points): 4 s on 4 vCPUs (AMD EPYC 9R45).", "Our DFT code, r²SCAN DFPT Γ-point phonons, permittivity and Born charges with their ground state (12 atoms, 90 k-points, further k-points of its own for the field's response): 14 s on 16 vCPUs (AMD EPYC).", "pydefect, finite-size charge corrections, 20 runs: 2 to 4 s each on 4 vCPUs, summing to 44 s.", "Our DFT code, r²SCAN single point, 5 runs (96 atoms, 1 k-point): from 17 s to 33 s (spin-polarised, charged cell) on 4 vCPUs (Intel Xeon), summing to 1.8 min.", "Our DFT code, r²SCAN single point with band energies (12 atoms, 216 k-points, bands at 18 k-points): 9 s on 4 vCPUs (Intel Xeon).", "Its runs, timed or not, include those on the perfect crystal, and any on an element, but not those behind its hull of competing phases."]}}